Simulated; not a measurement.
{"formula": "Ba2O", "space_group": "P4/nmm", "property": "band gap", "method": {"name": "HSE06, without phonons or spin–orbit coupling", "program": "dft", "known_error": "In our tests HSE06 closed several narrow gaps, of up to 0.3 eV, and an optical one of 0.75 eV. A zero can also be false where the real crystal has a lower symmetry."}, "notes": ["The calculation keeps the crystal's symmetry, so it could miss a gap that needs orbitals or charges to order, or atoms to pair."], "structure": {"origin_choice": 2, "cell": {"a": 5.083, "c": 9.49}, "sites": [["Ba", "2a", 0.75, 0.25, 0], ["Ba", "2c", 0.25, 0.25, 0.3463], ["O", "2c", 0.25, 0.25, 0.0896]], "relaxed_in": "r²SCAN+rVV10", "starting_structure": "a calculated one from the Open Quantum Materials Database"}, "values": {"band_gap_eV": 0.0}, "ground_state": {"method": "r²SCAN+rVV10", "program": "dft", "energy_above_hull_meV_per_atom": 52, "band_gap_eV": 0.0, "magnetic_order": "none"}, "notes_on_the_results": {"notes": ["The bands touch, cross or nearly do, so any gap is under 0.05 eV.", "The band edges aren't followed once the gap has closed, so how far the bands overlap or have crossed is unknown.", "The remaining notes are on the crystal's structure and ground state.", "Another structure of this formula, one from our own calculations in space group Ibam, lies 30 meV per atom below the crystal."]}, "run_times": {"this_property": ["HSE06 single point with band energies, 2 runs (6 atoms, 64 k-points): 11 s (bands at 9 k-points) and 19 s (bands at 5 k-points) on 16 vCPUs."]}}